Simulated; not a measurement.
{"material": "Pt5AgSi", "space_group": "P4/mmm (123)", "method": "Plane-wave PAW DFT in our DFT code, on a perfect, fully ordered crystal, which may really be disordered, or stable only at another pressure or temperature. The main method, r²SCAN, relaxed it at 0 K within its space group, and searched its primitive cell for a lower electronic or magnetic state. Its Fermi surface is in r²SCAN, PBEsol, LAK (the meta-GGA of Lebeda, Aschebrock and Kümmel), HSE06 and r²SCAN with spin–orbit coupling, all from that structure and any moments, with no further search. Spin–orbit coupling is left out unless it's named. The interpolated bands were cut into sheets at a row of energies, for a thermal mean at 295 K, and Chambers's formula was summed over the electrons' semiclassical orbits on them, without magnetic breakdown. Except in any section on phonons, the scattering isn't calculated. Every state is assumed to have either the same mean free path λ or the same relaxation time, whose size then cancels from the weak-field Hall coefficient. In r²SCAN, PBEsol, LAK, HSE06 and r²SCAN with spin–orbit coupling the sheets are the program's coarser ones, since the run with the usual ones failed. The Hall tensors for assumed scattering in r²SCAN, PBEsol, LAK, HSE06 and r²SCAN with spin–orbit coupling, at 295 K, and any bands' parts of them, come instead from further runs, in which our own code summed the weak-field limit of Chambers's formula over the sheets' triangles, with no orbits. Those sheets were cut at the usual accuracy, though in HSE06 without the program's optional refinement.", "definitions": "The Hall tensor R is that of E = (R B) × J, and is negative for electrons. Its mean is a third of its trace. The Hall density is 1/|eR|, from that mean, and counts the carriers only for a single round pocket. ρλ is the resistivity times an equal path, and its mean is that of the mean conductivity. The Hall mobility is the size of the mean R over the mean resistivity, so in an anisotropic metal it mixes directions. It's left out where the anisotropy is extreme, or puts it above the mobility for every choice of axes. The ballistic conductance is per area of the named plane. x lies along a, y in the plane of a and b, and z at right angles to both.", "tests": "Our tests, as shares of a Hall tensor's largest component (or of 0.5e-10 m³/C, if that is more), for assumed scattering: in the main method, finer meshes and sheets moved about 4,000 metals' tensors at 0 K by a median 0.3%, about one in 100 by over 10%, and the worst by 56%. Our own sum over the triangles stands in for the orbits where the usual sheets failed, where ρλ differs over tenfold between directions, or where the tensors at 0 and 295 K lie very far apart. In PBEsol, VASP with BoltzTraP2 repeated 131 cells of up to 8 atoms within a median 2.5% for equal paths and 5% for equal times, though a tenth were over about 20% off, and the worst 73%. The finer settings moved the mean transverse magnetoresistance at 100 T nm by a median 0.3% of itself and up to 20%, where it's over 0.001%. HSE06's k-mesh is twice as coarse as the others', and neither it nor the phonons' meshes were tested.", "lab_check": "Our Hall coefficients missed their lab check, which was fixed beforehand for equal paths. In 15 nonmagnetic compounds at room temperature, two of them silicides and none an aluminide, the main method's differed from the measured ones by a median 59%, with one sign wrong, and 5 of 14 elements' signs were wrong too. For equal times the compounds' differed by 57%, with no sign wrong. With the phonons' own scattering they differed by 39%, with no sign wrong, in the 14 that gave a value. Most of the measurements are of films or were read off figures, and three doubtful ones were left out. Other studies of three of our worst misses, which we looked for only afterwards, differ from those used by up to tenfold and lie nearer to ours, so these figures may overstate our errors up to twofold.", "series": ["Crystals in P4/mmm with 1+4 Pt, 1 Si and 1 X in the primitive cell: Hall coefficients"], "doubts": ["Some of these results are doubtful; see the notes after them."], "with_the_phonons'_scattering": {"method": "The linearised Boltzmann equation was solved at 295 K, at each functional's own 0 K lattice and without spin–orbit coupling, with harmonic phonons and their couplings from density-functional perturbation theory. It leaves out thermal expansion, anharmonicity, defects and all other scattering. The mean free path is ρλ over the resistivity, averaged over three axes.", "by_method": {"r²SCAN": {"Hall_coefficient_1e-10_m3_C": {"field along a": -0.759, "field along c": -2.58, "mean": -1.37}, "resistivity_uohm_cm": {"along a": 12.5, "along c": 14.9, "mean": 13.2}, "mean_free_path_nm": 6.33, "Hall_mobility_cm2_V_s": 10.0, "cell_lengths_A": [3.927, 3.927, 7.098]}}, "the_resistivity's_lab_check": "This method missed its lab check. At room temperature the main method differed from the measured phonon-limited resistivities of 10 compounds by a factor of 1.6 on average (7 too low). Studies of one compound can differ by 70%. It differed from 16 less certain values, most of which include defects' resistance, by a factor of 1.9 on average (15 too low)."}, "Hall_coefficient_at_295_K_for_assumed_scattering_1e-10_m3_C": {"r²SCAN": {"equal_mean_free_paths": {"field along a": 0.585, "field along c": 0.223, "mean": 0.465}, "equal_relaxation_times": {"field along a": -0.55, "field along c": -1.42, "mean": -0.84}}, "PBEsol": {"equal_mean_free_paths": {"field along a": 0.705, "field along c": 0.394, "mean": 0.601}, "equal_relaxation_times": {"field along a": -0.395, "field along c": -1.18, "mean": -0.658}}, "LAK": {"equal_mean_free_paths": {"field along a": 0.57, "field along c": 0.211, "mean": 0.45}, "equal_relaxation_times": {"field along a": -0.719, "field along c": -1.52, "mean": -0.985}}, "HSE06": {"equal_mean_free_paths": {"field along a": 0.569, "field along c": 0.131, "mean": 0.423}, "equal_relaxation_times": {"field along a": -0.728, "field along c": -1.32, "mean": -0.925}}, "r²SCAN with spin–orbit coupling": {"equal_mean_free_paths": {"field along a": 1.05, "field along c": 0.429, "mean": 0.846}, "equal_relaxation_times": {"field along a": -1.09, "field along c": -1.1, "mean": -1.09}}}, "its_mean_for_equal_paths": {"sign": "All 5 methods with a value have it positive, though they share that assumption.", "range_across_methods_1e-10_m3_C": 0.423, "as_percent_of_their_mean_size": 76.0, "equal_times_give_the_opposite_sign_in": ["r²SCAN", "PBEsol", "LAK", "HSE06", "r²SCAN with spin–orbit coupling"]}, "by_band_in_r²SCAN_for_equal_paths": {"about": "The bands near the Fermi level, upwards in energy, but for those with next to no part. Two that a screw axis sticks together on a face of the zone count as one.", "bands": [{"percent_of_the_conductivity": 0.7, "part_of_the_mean_Hall_coefficient_1e-10_m3_C": 0.177}, {"percent_of_the_conductivity": 5.4, "part_of_the_mean_Hall_coefficient_1e-10_m3_C": 0.376}, {"percent_of_the_conductivity": 27.7, "part_of_the_mean_Hall_coefficient_1e-10_m3_C": 1.29}, {"percent_of_the_conductivity": 41.1, "part_of_the_mean_Hall_coefficient_1e-10_m3_C": 0.102}, {"percent_of_the_conductivity": 25.1, "part_of_the_mean_Hall_coefficient_1e-10_m3_C": -1.48}]}, "magnetoresistance": {"about": "The rise of the resistivity in a field, in % and to no finer than 0.001, for equal paths. It depends only on the field times the path. A mean is over fields and currents along x, y and z. These values have no lab check.", "transverse_mean": {"r²SCAN": {"100 T nm": 3.0, "1000 T nm": 57.0}, "PBEsol": {"100 T nm": 3.2, "1000 T nm": 59.0}, "LAK": {"100 T nm": 2.8, "1000 T nm": 54.0}, "HSE06": {"100 T nm": 2.7, "1000 T nm": 55.0}, "r²SCAN with spin–orbit coupling": {"100 T nm": 1.5, "1000 T nm": 42.0}}, "longitudinal_mean": {"r²SCAN": {"100 T nm": 1.3, "1000 T nm": 21.0}, "PBEsol": {"100 T nm": 1.4, "1000 T nm": 22.0}, "LAK": {"100 T nm": 1.3, "1000 T nm": 21.0}, "HSE06": {"100 T nm": 1.3, "1000 T nm": 21.0}, "r²SCAN with spin–orbit coupling": {"100 T nm": 0.51, "1000 T nm": 12.0}}, "in_r²SCAN_at_100_T_nm": {"field along x": {"current along x": 1.5, "current along y": 3.1, "current along z": 4.1}, "field along y": {"current along x": 3.1, "current along y": 1.5, "current along z": 4.1}, "field along z": {"current along x": 1.7, "current along y": 1.7, "current along z": 1.0}}}, "Fermi_surface": {"r²SCAN": {"rho_lambda_1e-16_ohm_m2": {"along a": 8.49, "along c": 8.07, "mean": 8.34}, "mean_speed_1e5_m_s": 6.15, "ballistic_conductance_1e15_S_m2": {"(001)": 0.877, "(100)": 0.881, "(110)": 0.867, "(101)": 0.918, "(111)": 0.872}}, "PBEsol": {"rho_lambda_1e-16_ohm_m2": {"along a": 8.15, "along c": 8.3, "mean": 8.2}, "mean_speed_1e5_m_s": 5.74, "ballistic_conductance_1e15_S_m2": {"(001)": 0.871, "(100)": 0.915, "(110)": 0.894, "(101)": 0.94, "(111)": 0.891}}, "LAK": {"rho_lambda_1e-16_ohm_m2": {"along a": 8.8, "along c": 7.95, "mean": 8.5}, "mean_speed_1e5_m_s": 6.3, "ballistic_conductance_1e15_S_m2": {"(001)": 0.88, "(100)": 0.851, "(110)": 0.844, "(101)": 0.896, "(111)": 0.853}}, "HSE06": {"rho_lambda_1e-16_ohm_m2": {"along a": 8.95, "along c": 8.49, "mean": 8.79}, "mean_speed_1e5_m_s": 7.6, "ballistic_conductance_1e15_S_m2": {"(001)": 0.84, "(100)": 0.832, "(110)": 0.831, "(101)": 0.867, "(111)": 0.834}}, "r²SCAN with spin–orbit coupling": {"rho_lambda_1e-16_ohm_m2": {"along a": 10.4, "along c": 14.1, "mean": 11.4}, "mean_speed_1e5_m_s": 5.3, "ballistic_conductance_1e15_S_m2": {"(001)": 0.542, "(100)": 0.691, "(110)": 0.684, "(101)": 0.687, "(111)": 0.668}}}, "at_0_K": {"Hall_coefficient_1e-10_m3_C": {"r²SCAN": {"equal_mean_free_paths": {"field along a": 0.516, "field along c": 0.184, "mean": 0.405}, "equal_relaxation_times": {"field along a": -0.547, "field along c": -1.43, "mean": -0.84}}}, "largest_change_of_a_component_with_finer_meshes_and_sheets_in_r²SCAN": {"equal_mean_free_paths": {"1e-10_m3_C": 0.026, "percent_of_the_largest_component": 5.1}, "equal_relaxation_times": {"1e-10_m3_C": 0.008, "percent_of_the_largest_component": 0.5}}}, "copper_calculated_likewise": {"Hall_coefficient_at_295_K_1e-10_m3_C": {"with_the_phonons'_scattering": {"r²SCAN": -0.399, "PBEsol": -0.389, "RPBE": -0.477}, "equal_mean_free_paths": {"r²SCAN": -0.357, "PBEsol": -0.358, "LAK": -0.35, "HSE06": -0.375}, "equal_relaxation_times": {"r²SCAN": -0.452, "PBEsol": -0.453, "LAK": -0.444, "HSE06": -0.472}}, "transverse_magnetoresistance_at_100_T_nm_percent": {"r²SCAN": 0.027, "PBEsol": 0.027, "LAK": 0.027, "HSE06": 0.028}}, "structure_in_r²SCAN": {"conventional_cell": {"lengths_A": [3.9267, 3.9267, 7.0984], "angles_deg": [90.0, 90.0, 90.0]}, "primitive_vectors_A": [[3.9267, 0.0, 0.0], [0.0, 3.9267, 0.0], [0.0, 0.0, 7.0984]], "fractional_sites": [["Pt", 0.0, 0.0, 0.0], ["Pt", 0.0, 0.5, 0.2959], ["Pt", 0.5, 0.0, 0.2959], ["Pt", 0.0, 0.5, 0.7041], ["Pt", 0.5, 0.0, 0.7041], ["Ag", 0.5, 0.5, 0.0], ["Si", 0.0, 0.0, 0.5]]}, "notes_on_the_results": {"doubts": ["In HSE06 the program warned of a possible lower state, with a gap or unpaired spins, though true metals can get that warning too. None was searched for.", "The mean Hall coefficient's sign depends on the scattering: r²SCAN's for equal paths is the opposite of that for equal times and the phonons' own scattering in r²SCAN, and so may be wrong.", "At 0 K, finer settings move r²SCAN's Hall tensor for equal paths by over 5% of its largest component.", "In r²SCAN its bands' parts of the mean Hall coefficient for equal paths nearly cancel, so unequal scattering could change even its sign."]}, "run_times": ["r²SCAN relaxation of the crystal, with a search for lower electronic states, in our DFT code (7 atoms): 74 s on 32 vCPUs (AMD EPYC).", "r²SCAN Fermi sheets at 295 K, with their orbits in a magnetic field, in our DFT code, in which at least one calculation stopped for want of memory: 54 s on 16 vCPUs (Intel Xeon).", "r²SCAN Fermi sheets at 295 K, with their orbits in a magnetic field, in our DFT code (7 atoms): 156 s on 16 vCPUs (AMD EPYC).", "r²SCAN Fermi sheets at 0 K, with their orbits in a magnetic field, in our DFT code, 2 runs (7 atoms): 33 to 110 s each on 16 vCPUs (AMD EPYC, Intel Xeon).", "PBEsol Fermi sheets at 295 K, with their orbits in a magnetic field, in our DFT code, in which at least one calculation stopped for want of memory: 73 s on 16 vCPUs (AMD EPYC 9755).", "PBEsol Fermi sheets at 295 K, with their orbits in a magnetic field, in our DFT code (7 atoms): 121 s on 16 vCPUs (Intel Xeon).", "LAK Fermi sheets at 295 K, with their orbits in a magnetic field, in our DFT code, in which at least one calculation stopped for want of memory: 31 s on 16 vCPUs (AMD EPYC 9R45).", "LAK Fermi sheets at 295 K, with their orbits in a magnetic field, in our DFT code (7 atoms): 55 s on 16 vCPUs (AMD EPYC 9R45).", "HSE06 Fermi sheets at 295 K, with their orbits in a magnetic field, in our DFT code, in which at least one calculation stopped for want of memory: 405 s on 16 vCPUs (Intel Xeon).", "HSE06 Fermi sheets at 295 K, with their orbits in a magnetic field, in our DFT code (7 atoms): 137 s on 16 vCPUs (Intel Xeon).", "r²SCAN with spin–orbit coupling Fermi sheets at 295 K, with their orbits in a magnetic field, in our DFT code, in which at least one calculation stopped for want of memory: 61 s on 16 vCPUs (AMD EPYC 9R45).", "r²SCAN with spin–orbit coupling Fermi sheets at 295 K, with their orbits in a magnetic field, in our DFT code (7 atoms): 72 s on 16 vCPUs (Intel Xeon).", "r²SCAN phonons and their Hall coefficient, in our DFT code (7 atoms): 1,701 s on 32 vCPUs (AMD EPYC).", "r²SCAN Fermi sheets at 295 K, for the sum over their triangles, in our DFT code (7 atoms): 1,106 s on 16 vCPUs (Intel Xeon).", "PBEsol Fermi sheets at 295 K, for the sum over their triangles, in our DFT code, 2 runs (7 atoms): 120 to 608 s each on 16 vCPUs (Intel Xeon).", "LAK Fermi sheets at 295 K, for the sum over their triangles, in our DFT code, 2 runs (7 atoms): 75 to 479 s each on 16 vCPUs (AMD EPYC).", "HSE06 Fermi sheets at 295 K, for the sum over their triangles, in our DFT code (7 atoms): 83 s on 16 vCPUs (Intel Xeon).", "r²SCAN with spin–orbit coupling Fermi sheets at 295 K, for the sum over their triangles, in our DFT code, 2 runs (7 atoms): 60 to 333 s each on 16 vCPUs (AMD EPYC)."]}